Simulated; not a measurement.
{"formula": "Sr4Bi2O", "space_group": "I4mm", "property": "spin–orbit splittings at the band edges", "method": {"name": "r²SCAN with spin–orbit coupling", "program": "dft", "known_error": "In our tests on 11 semiconductors with no atom heavier than tellurium, r²SCAN's split-off energies were typically 5% under the measured ones (in Carrier and Wei, arXiv:cond-mat/0403409), while its gaps are usually too narrow, and its spin splittings have had only one test against measurement (Sakano et al., arXiv:1205.3005)."}, "notes": ["The bands, and so the gap, were made self-consistent with spin–orbit coupling, with no atom moved.", "Coordinates of k are in the reciprocal axes of the conventional cell.", "The remaining notes are on the crystal's structure and ground state.", "Without spin–orbit coupling, the gap in r²SCAN+rVV10 of a compound of Pb, Bi or Po can be far wider than the real one, as it is in PbTe and Bi₂Te₃.", "With spin–orbit coupling a gap in r²SCAN+rVV10 is usually too narrow, so it needn't be nearer the real one than the gap without."], "values": {"r²SCAN_gap_without_the_coupling_eV": 1.26, "r²SCAN_gap_with_the_coupling_eV": 0.76, "valence_top_at": "Γ", "conduction_bottom_at": "zone-boundary point k = (0, 0, 1)", "valence_spin_splitting_meV": 0, "valence_spin_splitting_coefficient_α_eV_Å": "under 0.05", "conduction_spin_splitting_meV": 0, "conduction_spin_splitting_coefficient_α_eV_Å": "under 0.05"}, "structure": {"cell": {"a": 4.995, "c": 17.521}, "sites": [["Sr", "2a", 0, 0, 0], ["Sr", "2a", 0, 0, 0.3353], ["Sr", "4b", 0, 0.5, 0.1631], ["Bi", "2a", 0, 0, 0.5253], ["Bi", "2a", 0, 0, 0.8028], ["O", "2a", 0, 0, 0.1549]], "relaxed_in": "r²SCAN+rVV10", "starting_structure": "a calculated one from the Materials Project"}, "ground_state": {"method": "r²SCAN+rVV10", "program": "dft", "energy_above_hull_meV_per_atom": 0, "magnetic_order": "none"}, "notes_on_the_results": {"notes": ["Without the coupling, the valence edge at Γ has three levels within 126 meV. With it, the second pair of levels there lies 84 meV lower than the first, and the third 786 meV lower. The closest fit to one threefold level has a split-off energy of 737 meV. That doesn't count as a value, since without the coupling another level lies 659 meV lower, and the coupling here may be strong enough to mingle the two.", "Without the coupling, the conduction edge isn't a threefold level that lies clear of the other bands, so it gets no split-off energy.", "Spins at the valence edge: the band's two branches lie within 1 meV of each other. Near Γ they have no splitting that is linear in k, or one with a coefficient under 0.05 eV Å.", "Spins at the conduction edge: the band's two branches lie within 1 meV of each other. Near the zone-boundary point k = (0, 0, 1) they have no splitting that is linear in k, or one with a coefficient under 0.05 eV Å."]}, "run_times": {"this_property": ["r²SCAN single point, 2 runs (7 atoms): 8 s (75 k-points) and 10 s (243 k-points) on 4 vCPUs.", "r²SCAN single point with band energies, 4 runs (7 atoms, 75 k-points): from 7 s (bands at 4 k-points) to 18 s (bands at 50 k-points) on 4 vCPUs, summing to 46 s.", "r²SCAN+SOC single point with band energies (7 atoms, 75 k-points, with a search for the band edges over many further k-points): 23 s on 16 vCPUs (AMD EPYC).", "Together these used 10 vCPU-minutes."]}}